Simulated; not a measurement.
{"formula": "MnGa2", "space_group": "P4/mmm", "property": "magnetic moments under pressure", "method": {"name": "r²SCAN, from cells of slightly less and more volume with the shape and atoms relaxed, at 0 K", "program": "dft", "known_error": "In our tests of r²SCAN on three strongly magnetic metals, the net moment's fall with pressure was within 12% of the measured one in two of them, but three times too small in YFe₂, and in 29 crystals whose d ln m/d ln V was 1 or more, another meta-GGA found no magnetic order in half, and typically differed by a factor of two in the rest."}, "notes": ["r²SCAN can give V, Cr or Mn moments that are too large, or that the real metal lacks, and may then make it far too soft. In one test, on ten metals in which a third or more of the atoms were of those elements and had at least 1 μB, three bulk moduli were 24 to 43% below the measured ones, and the rest within 18%.", "The remaining notes are on the crystal's structure and ground state.", "r²SCAN can give a metal moments that are too large, or that the real one lacks, and can choose the wrong order."], "structure": {"cell": {"a": 4.315, "c": 2.627}, "sites": [["Mn", "1a", 0, 0, 0], ["Ga", "2e", 0, 0.5, 0.5]], "relaxed_in": "r²SCAN", "starting_structure": "a calculated one from the Alexandria database"}, "values": {"log_moment_slope_with_log_volume": 1.85, "hydrostatic_bulk_modulus_GPa": 81.3}, "ground_state": {"method": "r²SCAN", "program": "dft", "energy_above_hull_meV_per_atom": 19, "magnetic_order": "antiferromagnetic"}, "notes_on_the_results": {"notes": ["With 2% less and more volume (steps of 0.02 in ln V), and the shape and atoms relaxed, in the same magnetic order, the pressure changes by +1.77 and −1.48 GPa, which is a bulk modulus of 81.3 GPa. Each 1% of volume changes a by 0.40% and c by 0.21%.", "The integral of the spin density's size, which is 0.98 μB per atom, changes by −3.32% when squeezed and by +4.07% when stretched, so d ln m/d ln V is 1.85."]}, "run_times": {"this_property": ["r²SCAN relaxation in a fixed cell, 5 runs (6 atoms, 832 k-points, spin-polarised, 1 step): 7 to 12 s each on 16 vCPUs (AMD EPYC), summing to 50 s."]}}